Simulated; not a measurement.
{"formula": "FeTe2O5Br", "space_group": "P2_1/c", "property": "the elastic constants, and the bulk, shear and Young's moduli, in a hybrid", "method": {"name": "small strains in a hybrid, starting from the crystal as relaxed in B3LYP", "program": "dft", "run_in": "B3LYP", "as_run": ["The DFT code strained the relaxed crystal in B3LYP. Its stresses aren't corrected for its coarse k-mesh, since we make no such correction for a magnetic insulator."], "by_quantity": ["bulk modulus: B3LYP, Hill's mean"], "in_general": "The crystal is strained slightly along each independent direction, in the hybrid that relaxed it and its own magnetic order. Each cell's atoms are relaxed on a coarse k-mesh, and r²SCAN's change of stress on a fine one corrects for that, except in a magnetic or correlated insulator, or where a strain nearly closes r²SCAN's gap. The moduli are Hill's means at 0 K. The DFT code relaxes the crystal and each strained cell's atoms, and gives the stresses. Our own scripts combine them and fit the constants."}, "notes": ["The DFT code strained the relaxed crystal in B3LYP. Its stresses aren't corrected for its coarse k-mesh, since we make no such correction for a magnetic insulator."], "caution": "Some of these results are doubtful; see the notes after them.", "values": {"bulk_modulus_in_GPa": 18, "shear_modulus_in_GPa": 13, "Young's_modulus_in_GPa": 31}, "structure": {"cell": {"a": 13.903, "b": 6.702, "c": 14.893, "beta": 107.1}, "sites": [["Fe", "4e", 0.0584, 0.2016, 0.1436], ["Fe", "4e", 0.1153, 0.004, 0.4726], ["Te", "4e", 0.1045, 0.6868, 0.2074], ["Te", "4e", 0.1878, 0.515, 0.5117], ["Te", "4e", 0.2687, 0.2148, 0.3508], ["Te", "4e", 0.3549, 0.0307, 0.6249], ["Br", "4e", 0.3687, 0.6228, 0.7742], ["Br", "4e", 0.4349, 0.7264, 0.043], ["O", "4e", 0.0048, 0.2285, 0.2472], ["O", "4e", 0.0331, 0.5112, 0.1045], ["O", "4e", 0.0855, 0.7037, 0.4504], ["O", "4e", 0.0899, 0.578, 0.6356], ["O", "4e", 0.1105, 0.2159, 0.0201], ["O", "4e", 0.1821, 0.0261, 0.3793], ["O", "4e", 0.1966, 0.2277, 0.7252], ["O", "4e", 0.2008, 0.0523, 0.89], ["O", "4e", 0.2252, 0.5838, 0.082], ["O", "4e", 0.3328, 0.2346, 0.5388]], "relaxed_in": "B3LYP", "starting_structure": "a measured one from the Crystallography Open Database"}, "notes_on_the_results": {"notes": ["Elastic constants in GPa (atoms relaxed under strains of about 1%, x along a and y in the plane of a and b): C₁₁ = 20.3, C₁₂ = 8.4, C₁₃ = 4.8, C₂₂ = 86.2, C₂₃ = 16.4, C₃₃ = 45.0, C₄₄ = 21.4, C₅₅ = 7.8, C₆₆ = 10.4, C₁₅ = −3.7, C₂₅ = −4.5, C₃₅ = −10.1, C₄₆ = −4.5.", "A polycrystal, by Hill's mean: bulk modulus 17.5 GPa, shear modulus 13.1 GPa, Young's modulus 31.4 GPa, Poisson's ratio 0.20. The crystal is so anisotropic that the mean is only a rough guide, since Reuss's and Voigt's bounds put the bulk modulus between 11.6 and 23.4 GPa and the shear modulus between 10.1 and 16.0 GPa."]}, "run_times": {"this_calculation": ["B3LYP relaxation in a fixed cell for the elastic constants, 9 runs (72 atoms, 2 k-points, spin-polarised): from 63 s (1 step) to 2.9 min (9 steps) on 32 vCPUs, summing to 20 min."]}}